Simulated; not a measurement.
{"formula": "Fe3OF7", "space_group": "Cc", "property": "orbital make-up of the electronic states", "method": {"name": "r²SCAN+U (U = 2.5 eV on Fe), with Löwdin's projections of the states", "program": "our DFT code", "known_error": "In our tests on eleven compounds of Cr to Ni, VASP's U, which acts on other orbitals than our DFT code's, gave the d states 1 to 9 points more of the valence edge, in one made the lowest empty state another band's, and moved the d states' centre up by up to 0.4 eV and the anion's p down by up to 0.6 in the five where those were compared, while another choice of orbitals often changes a share by 10 to 60% of itself."}, "notes": ["Our DFT code projects the states on free atoms' orbitals, made orthogonal by Löwdin's method, and our own script averages over energy, so counts and shares are approximate.", "A shell's centre is the mean energy of the middle 80% of its filled states, over all its element's atoms, and its marks are the means around their 10% and 90% points. Its count includes its share of the bonds, so a formally empty shell has one too.", "What a shell has below the lowest energy that is counted, as in the 2s bands of N, O and F, is left out, so its count can be short.", "Energies are from the valence-band top, and states are counted down to −12 eV. A shell may have gaps between its marks, so its centre is a mean and needn't be a level. Weight in a distant band can pull a mark far out, and the centre too.", "The U lowers the filled states of the shell that it acts on and raises the empty ones, so these figures depend on its size.", "The shares of the highest filled and the lowest empty state are means over any states that are degenerate with them. Those within 0.3 eV can differ, since a flatter band nearby can outweigh that state.", "The rest of the states lies in shells that aren't named, such as most elements' outer s, or in no orbital, as between the atoms. Most metals' empty p shells aren't projected on, so their neighbours' counts and shares take in part of that weight.", "The remaining notes are on the crystal's structure and ground state.", "In our tests on five chlorides and bromides, the gap in r²SCAN with a U was up to 1.5 eV too narrow. We have tested no fluoride, whose gap may be several eV too narrow.", "r²SCAN+U can choose the wrong magnetic order, or give one to a crystal that really has none."], "structure": {"cell": {"a": 10.692, "b": 5.72, "c": 10.39, "beta": 109.52}, "sites": [["Fe", "4a", 0, 0.0057, 0], ["Fe", "4a", 0.002, 0.2815, 0.2654], ["Fe", "4a", 0.2429, 0.2288, 0.5051], ["O", "4a", 0.1082, 0.0379, 0.3885], ["F", "4a", 0.0913, 0.2432, 0.1324], ["F", "4a", 0.1237, 0.2288, 0.6147], ["F", "4a", 0.1318, 0.4831, 0.3874], ["F", "4a", 0.366, 0.0243, 0.6397], ["F", "4a", 0.3676, 0.263, 0.4061], ["F", "4a", 0.3813, 0.4673, 0.6254], ["F", "4a", 0.3928, 0.2605, 0.8822]], "relaxed_in": "r²SCAN+U (U = 2.5 eV on Fe)", "starting_structure": "a calculated one from the Alexandria database"}, "values": {"filled_shells": {"Fe 3d": {"electrons_per_atom": 5.6, "centre_eV": -5.7, "lower_mark_eV": -7.0, "upper_mark_eV": -1.9}, "O 2p": {"electrons_per_atom": 5.1, "centre_eV": -1.73, "lower_mark_eV": -5.0, "upper_mark_eV": -0.2}, "F 2p": {"electrons_per_atom": 5.7, "centre_eV": -3.15, "lower_mark_eV": -5.3, "upper_mark_eV": -1.6}}, "shares_within_0.3_eV_of_the_valence_band_top_percent": {"O 2p": 53, "F 2p": 27, "Fe 3d": 19, "the rest": 2}, "shares_within_0.3_eV_of_the_conduction_band_bottom_percent": {"Fe 3d": 92, "F 2p": 5, "O 2p": 2, "the rest": 1}, "shares_of_the_highest_filled_state_percent": {"O 2p": 52, "F 2p": 28, "Fe 3d": 19, "the rest": 1}, "shares_of_the_lowest_empty_state_percent": {"Fe 3d": 95, "F 2p": 5, "the rest": 1}}, "ground_state": {"method": "r²SCAN+U", "program": "our DFT code", "energy_above_hull_meV_per_atom": 149, "magnetic_order": "antiferromagnetic"}, "run_times": {"this_property": ["Our DFT code, r²SCAN+U single point with density of states (22 atoms, 6×6×6 k-mesh, 12×12×12 k-mesh for the density of states, spin-polarised): 14 min on 16 vCPUs (AMD EPYC)."]}}